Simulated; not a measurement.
{"formula": "Ba2RhCuSb2", "space_group": "P-6m2", "property": "band gap", "method": {"name": "HSE06, without phonons or spin–orbit coupling", "program": "dft", "known_error": "In our tests HSE06 closed several narrow gaps, of up to 0.3 eV, and an optical one of 0.75 eV. A zero can also be false where the real crystal has a lower symmetry."}, "structure": {"cell": {"a": 4.503, "c": 9.841}, "sites": [["Ba", "2g", 0, 0, 0.2484], ["Rh", "1c", "1/3", "2/3", 0], ["Cu", "1f", "2/3", "1/3", 0.5], ["Sb", "1d", "1/3", "2/3", 0.5], ["Sb", "1e", "2/3", "1/3", 0]], "relaxed_in": "r²SCAN+rVV10", "starting_structure": "a calculated one from the Open Quantum Materials Database"}, "values": {"band_gap_eV": 0.0, "band_gap_with_spin_orbit_eV": null}, "ground_state": {"method": "r²SCAN+rVV10", "program": "dft", "energy_above_hull_meV_per_atom": 83, "band_gap_eV": 0.0, "band_gap_with_spin_orbit_eV": 0.0, "magnetic_order": "none"}, "notes_on_the_results": {"notes": ["HSE06 with spin–orbit coupling wasn't run, since so plain a metal would have no gap with it either."]}, "run_times": {"this_property": ["HSE06 single point with band energies (6 atoms, 108 k-points, bands at 7 k-points): 40 s on 16 vCPUs (AMD EPYC)."]}}